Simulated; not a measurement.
{"formula": "LiAg5F6", "space_group": "C2/m", "property": "effective masses", "method": {"name": "r²SCAN without spin–orbit coupling or phonons, as the bare bands' conductivity masses, averaged over each edge's carriers at 300 K", "program": "The DFT code and BoltzTraP2 26.3.1"}, "notes": ["A carrier's mass is the harmonic mean over directions.", "The distance to the next band is the least at one k-point, among the states within 0.1 eV of the edge.", "Coordinates of k are in the reciprocal axes of the conventional cell.", "The remaining notes are on the crystal's structure and ground state.", "r²SCAN puts Cu's and Ag's filled d levels too high, so such a compound's gap is typically 1 to 2 eV too narrow, and can close."], "caution": "Some of these results are doubtful; see the notes after them.", "values": {"electron_mass_mₑ": 0.48, "electron_masses_by_direction_mₑ": {"at 13° from the normal to the bc plane": 0.45, "along b": 0.48, "at 13° from c": 0.51}, "electron_density_of_states_mass_mₑ": 0.47, "effective_density_of_conduction_states_at_300_K_per_cm3": 8.2e+18, "conduction_bottom_at": "Γ", "distance_to_the_next_conduction_band_eV": 4.69, "hole_mass_mₑ": 2.4, "hole_masses_by_direction_mₑ": {"at 4° from [10−1]": 1.1, "at 10° from [101]": 6.2, "along b": 6.6}, "hole_density_of_states_mass_mₑ": 5.8, "effective_density_of_valence_states_at_300_K_per_cm3": 3.5e+20, "valence_top_at": "near k = (0.66, 0, −0.31)", "distance_to_the_next_valence_band_eV": 0.04}, "structure": {"cell": {"a": 6.212, "b": 9.752, "c": 5.561, "beta": 108.92}, "sites": [["Li", "2a", 0, 0, 0], ["Ag", "2d", 0, 0.5, 0.5], ["Ag", "4g", 0, 0.3485, 0], ["Ag", "4h", 0, 0.1917, 0.5], ["F", "4i", 0.1957, 0, 0.7577], ["F", "8j", 0.2122, 0.1453, 0.2139]], "relaxed_in": "r²SCAN", "starting_structure": "a calculated one from the Alexandria database"}, "ground_state": {"method": "r²SCAN", "program": "dft", "energy_above_hull_meV_per_atom": 28, "magnetic_order": "none"}, "notes_on_the_results": {"notes": ["The gap of these bands, 0.38 eV, is well under HSE06's with spin–orbit coupling, 1.63, so their edges may be other states than the real ones, or have other shapes."], "on_the_method": {"known_error": "These bands' gap is far from HSE06's, which our tests don't cover, and a light band's mass can then be off by a factor of two or more."}}, "run_times": {"this_property": ["r²SCAN single point with band energies, 5 runs (12 atoms, 150 k-points): from 5 s (bands at 116 k-points) to 13 s (bands at 320 k-points) on 16 vCPUs (AMD EPYC), summing to 44 s.", "r²SCAN single point with band energies (12 atoms, 150 k-points, bands at 1 k-point): 13 s on 4 vCPUs (Intel Xeon).", "BoltzTraP2, band interpolation and Boltzmann transport (12 atoms, 6 bands, 622 irreducible k-points): 15 s on 4 vCPUs (AMD EPYC).", "Together these used 14 vCPU-minutes."]}}